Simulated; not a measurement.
{"formula": "Zr2MnB2", "space_group": "P4/mbm", "property": "magnetocrystalline anisotropy and orbital moments", "method": {"name": "r²SCAN with spin–orbit coupling, in the projected form, by second variation, summed by tetrahedra, without the spins' canting", "program": "dft", "known_error": "On 20 ferromagnetic metals in our tests, given their measured structures and orders, it had the measured easy direction for 16 and the anisotropy constant within a factor of two for 10, but another order can reverse its sign. r²SCAN has no unique form for spins that can tilt. On 60 random magnets with small cells, in the DFT code but with smearing, older PAW data and coarser k-meshes, the spin–orbit part in its multicollinear form, which we trust less, differed from the projected form's by a median of 21%, and had the other sign for 6."}, "notes": ["The anisotropy is for 0 K, and includes the dipolar energy. We haven't tested the orbital moments against measurements.", "The remaining notes are on the crystal's structure and ground state.", "r²SCAN can give a metal moments that are too large, or that the real one lacks, and can choose the wrong order."], "caution": "The crystal's structure or ground state is in some doubt; see the notes after the results.", "values": {"anisotropy_constant_MJ_per_m3": 0.55, "anisotropy_energy_meV_per_magnetic_atom": 0.23, "easy_axis": "c", "hard_axis": "[110]", "direction_is_clear_of_the_k_point_error": true, "orbital_moments_μB": {"spins along c": {"Zr": -0.011, "Mn": -0.008}, "spins along [1 −1 0]": {"Zr": -0.011, "Mn": 0.002}}}, "structure": {"cell": {"a": 6.157, "c": 3.539}, "sites": [["Zr", "4g", 0.1809, 0.6809, 0], ["Mn", "2b", 0, 0, 0.5], ["B", "4h", 0.3957, 0.8957, 0.5]], "relaxed_in": "r²SCAN", "starting_structure": "a calculated one from the Alexandria database"}, "ground_state": {"method": "r²SCAN", "program": "dft", "energy_above_hull_meV_per_atom": 134, "magnetic_order": "antiferromagnetic"}, "notes_on_the_results": {"notes": ["In the calculated order, spins are parallel out to 3.54 Å, and opposed in half of the Mn–Mn pairs at 4.35 Å and in half at 5.61 Å. The real crystal's pattern can be another.", "Spin–orbit coupling is added to the collinear state by second variation. In r²SCAN the spin moments within atomic spheres are Zr ±0.20 and 0.00; Mn ±3.12; B ±0.05 and 0.00 μB.", "The easiest direction is c. Spins along [1 −1 0] cost 0.230 meV per magnetic atom more, and along [110], the hardest, 0.352. The barrier between the first two is K = 0.55 MJ/m³, to within about 0.03 from the k-points and how they are summed. The order has less symmetry than the crystal, and these directions are for one of its domains.", "In meV per magnetic atom, the energy along [1 −1 0] less that along c is made of +0.170 from spin–orbit coupling in second variation with smearing, +0.011 from removing the smearing and +0.049 from the dipolar fields between the atoms (without a sample's shape). Half the change in each element's spin–orbit energy is Zr +0.150, Mn +0.018, B −0.001. That splits what two elements cause together equally between them, and would add up to the first part if second order were exact.", "Orbital moments are means over a site's atoms, projected on orthogonalised (Löwdin) atomic orbitals, in second variation, and positive where parallel to the atom's spin.", "The dipolar part is summed over the spin density of the run without spin–orbit coupling. It leaves out each atom's field on itself, taking an atom to be all the points that lie nearest to it. With touching spheres as the atoms, it would be +0.046 meV per magnetic atom, in place of +0.049.", "In its projected form, r²SCAN sees the spin density only along the direction that is being tested, so a tilt of the spins away from that direction has no exchange field. Symmetry lets the spins cant when they lie along some of these directions. The projected form leaves out the energy of that canting, which can exceed the whole anisotropy, and reverse its sign.", "The finest k-mesh has 1,296 points. The directions' energies are summed on it by tetrahedra, which have no smearing but converge more slowly with the k-mesh. The density, the spin and orbital moments and the elements' shares have a Gaussian smearing of 0.1 eV. The PAW data and the cutoff, of 528 eV, are the defaults of the DFT code.", "The remaining notes are on the crystal's structure and ground state.", "In its magnetic order, a distortion strains the crystal by up to 0.6%, which is averaged out in the structure that is given."]}, "run_times": {"this_property": ["r²SCAN single point (20 atoms, 162 k-points, spin-polarised): 39 s on 8 vCPUs (Intel Xeon).", "NumPy and SciPy, dipolar sum over the spin density: 20 s on 8 vCPUs (Intel Xeon).", "r²SCAN single point with force-theorem magnetic anisotropy, continued from the converged state (20 atoms, 162 k-points, 1,296-point k-mesh for the non-self-consistent bands, spin-polarised): 7.3 min on 8 vCPUs (Intel Xeon).", "Together these used 67 vCPU-minutes."]}}